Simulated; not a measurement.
{"material": "amorphous SiO₂/largely crystalline HfO₂ with an oxide layer of 75% Sr and 25% Al", "family": "dipole layers between amorphous silica and largely crystalline hafnia", "design": {"dopant": "Al", "codopant": "Sr", "share": 75}, "added_cations_1e14_per_cm2": {"Al": 1.81, "Sr": 5.44}, "method": "Learned potentials made this structure. NEP89 quenched the two films, and PET-MAD relaxed them, and then, with every mass set to 25 u, melted the middle of the stack at 5000 K, held it at 3200 K for 4.5 ps, cooled it to 1400 K in 9 ps and then to 100 K, and relaxed it. r²SCAN at 500 eV (PAW, Γ point, dipole correction) then relaxed it for up to 12 steps, towards 0.12 eV/Å. Atoms tagged 0 stayed where the potentials put them, and those tagged 2 moved as one body. The undoped stacks' and crystalline oxides' values were calculated beforehand in the DFT code, with the same PAW files. A threshold shift is the vacuum step of a blank, which is the same stack with a layer of HfO₂, less this stack's.", "check_against_measurements": "This method missed its check: for six elements, differences between mean shifts were 0.32 V off, where 0.25 was allowed and predicting no change gives 0.44. That supports a large change's direction, and not its size. The other quantities are unchecked. Measured with Al alone, in other stacks: +40 mV for each 10¹⁴/cm² (Suarez-Segovia et al., IEEE Electron Device Letters), and +0.12 V for 0.56 nm of its oxide (Zheng et al., IEEE Transactions on Electron Devices, 2022). Measured with Sr alone, in other stacks: the most negative of five caps of unknown dose (Kirsch et al., Applied Physics Letters, 2008), whose shifts were 0.25 to 0.6 V in size (Sivasubramani et al., VLSI Symposium 2007).", "limits": "There is no silicon channel, gate metal or fixed charge, and the layer was put at the interface by hand. The potentials have no explicit long-range electrostatics. PET-MAD's energies favour large dipoles more than r²SCAN's do, so it probably exaggerates differences between layers. The slab's free faces can set its gap. The melt's height is fixed by an assumed volume for each oxide, which the added thickness mostly repeats.", "note": "This is one small glass. Its step scatters from glass to glass by 0.6 to 1.2 V, depending on the layer, so only the mean of many is a prediction. A state's shares are as the DFT code divides it among the atoms, and another division would give other shares.", "zero_of_the_shifts": "The blank only adds HfO₂ to HfO₂, which should shift nothing, yet its vacuum step lies 0.26 ± 0.05 V from that of the stack with no layer, for an unknown cause. So the zero of these shifts is unsure by about that much, and those from the blank were mostly more negative than the measured ones.", "threshold_shift_of_all_cells_V": {"mean": -0.864, "standard_error": 0.083, "cells": 128, "mean_from_the_stack_with_no_layer": -0.599}, "r2SCAN": {"vacuum_step_hafnia_less_silica_eV": -2.203, "slab_gap_eV": 3.707, "highest_filled_state_shares": {"O": 0.94, "Si": 0.04, "Hf": 0.0, "Sr": 0.02, "Al": 0.0}, "lowest_empty_state_shares": {"O": 0.4, "Si": 0.0, "Hf": 0.58, "Sr": 0.02, "Al": 0.0}, "threshold_shift_V": 0.275, "largest_force_left_eV_per_angstrom": 0.048, "dopants": {"Al": {"effective_coordination_number": 3.94, "oxygen_bond_angstrom": 1.754, "share_of_its_oxygens_on_Si": 0.14, "share_of_its_oxygens_on_Hf": 0.71}, "Sr": {"effective_coordination_number": 4.76, "oxygen_bond_angstrom": 2.501, "share_of_its_oxygens_on_Si": 0.42, "share_of_its_oxygens_on_Hf": 0.58}}, "Si_O_Si_bridges": 44, "oxygens_on_one_Si": 8, "O_O_bonds": 0}, "structure_from_the_learned_potentials": {"cell_angstrom": [10.5, 10.5, 29.0], "elements": "O O O O Si O O Si Si Si O O Si O O O O Si Si O O O O O Si Si O Si O O O O O Si Si Si O Si Si Si Si O O O O O O Si O O O O O O O O O O Si Si Si O O Si O O Si O O O Si O O O O O Hf O O Hf O O O O Hf O O O O O O O Hf O Hf O Hf O O Hf O O Hf Hf Hf Hf O Hf Hf O O Hf O O Hf O O O O O O Hf Hf O Hf O O O O O Hf Hf Hf O O Hf O Hf O O Hf O O O Sr Sr Al O Sr O O Sr O O Sr O Sr O O Al O", "tags": "10110100000110001001000101100101011111111000110110010101111011101001000121111222212212211111221112221112111221121212212121112112121222221221122211111111111111111", "positions_angstrom": [[2.277, 6.42, 10.464], [8.428, 9.501, 7.453], [1.261, 2.517, 9.624], [0.668, 6.041, 13.109], [6.46, 1.243, 5.976], [8.664, 8.692, 12.27], [7.334, 5.438, 5.693], [0.918, 10.482, 6.49], [5.293, 10.36, 8.221], [8.407, 6.592, 6.152], [3.147, 2.494, 6.059], [9.022, 4.727, 12.674], [7.519, 8.094, 11.376], [2.041, 4.934, 6.03], [6.105, 4.55, 7.943], [6.341, 0.931, 7.569], [5.273, 10.407, 9.805], [0.314, 2.493, 8.303], [7.405, 8.448, 8.148], [1.702, 9.909, 10.276], [0.814, 1.424, 7.213], [8.409, 8.034, 5.321], [5.873, 8.886, 7.76], [4.642, 5.299, 10.08], [0.693, 5.272, 6.897], [4.914, 9.252, 10.851], [5.75, 1.736, 12.36], [3.574, 0.929, 6.104], [9.287, 2.164, 8.696], [5.266, 2.775, 9.825], [3.861, 0.274, 7.58], [3.832, 9.976, 11.812], [2.281, 0.068, 5.592], [0.496, 9.434, 9.291], [3.857, 6.511, 10.821], [10.49, 5.02, 12.051], [6.975, 3.868, 11.393], [0.883, 6.502, 9.686], [9.022, 1.258, 10.029], [5.74, 1.676, 14.015], [2.223, 10.276, 11.78], [7.872, 6.982, 7.644], [10.147, 10.115, 5.542], [5.003, 0.852, 5.306], [6.08, 8.805, 11.88], [0.15, 7.934, 9.737], [0.218, 3.897, 7.562], [6.354, 2.428, 11.019], [1.975, 1.372, 11.944], [9.927, 5.966, 6.126], [1.153, 6.205, 8.125], [7.342, 6.476, 11.534], [7.592, 0.254, 5.316], [4.331, 7.935, 10.135], [3.555, 4.084, 8.07], [7.476, 1.388, 10.43], [4.056, 6.549, 12.406], [6.668, 5.119, 13.776], [0.922, 2.35, 11.218], [6.264, 4.364, 6.311], [7.433, 5.085, 12.371], [9.695, 10.333, 9.641], [10.364, 5.536, 10.513], [4.898, 4.13, 8.984], [9.896, 1.803, 11.294], [6.743, 2.852, 5.862], [3.355, 4.049, 6.444], [0.98, 3.736, 12.021], [0.94, 9.397, 7.694], [4.732, 4.597, 5.756], [8.635, 9.6, 5.843], [7.519, 8.44, 9.765], [4.537, 9.547, 21.878], [8.02, 6.117, 17.739], [2.664, 9.643, 17.856], [4.658, 2.593, 18.457], [9.479, 2.707, 19.048], [7.306, 0.8, 23.638], [2.008, 9.545, 21.672], [0.766, 2.547, 23.26], [7.306, 7.803, 23.65], [7.704, 8.134, 16.115], [7.306, 4.296, 23.644], [4.863, 4.301, 23.687], [4.18, 9.582, 19.355], [4.862, 7.795, 23.689], [4.542, 2.549, 21.873], [8.222, 7.782, 20.006], [8.5, 0.942, 20.054], [8.599, 4.281, 20.041], [3.216, 4.346, 20.014], [5.592, 6.536, 18.83], [6.011, 2.548, 23.267], [9.784, 9.546, 21.881], [4.586, 4.686, 18.318], [4.576, 2.67, 14.557], [6.338, 2.285, 19.646], [4.864, 0.799, 23.689], [7.257, 6.056, 21.689], [6.01, 9.547, 23.27], [9.94, 6.27, 15.616], [0.623, 8.651, 16.397], [6.074, 7.259, 16.999], [0.761, 6.048, 23.263], [2.339, 2.515, 19.435], [0.664, 10.312, 17.651], [7.575, 2.346, 18.146], [3.423, 7.797, 22.158], [6.006, 6.048, 23.27], [0.703, 4.002, 19.537], [5.314, 0.2, 14.686], [8.67, 7.799, 22.171], [0.612, 1.352, 19.043], [7.256, 9.549, 21.685], [7.344, 5.87, 19.623], [4.54, 6.049, 21.87], [10.118, 4.301, 23.691], [4.313, 7.956, 16.318], [2.059, 7.8, 23.636], [0.576, 7.001, 18.42], [9.786, 6.051, 21.877], [1.607, 5.745, 19.611], [7.612, 9.662, 19.522], [9.175, 9.64, 17.986], [3.426, 4.298, 22.155], [5.994, 4.309, 19.758], [6.064, 9.079, 18.204], [2.013, 2.55, 21.672], [5.867, 0.331, 19.842], [2.059, 4.294, 23.629], [2.393, 7.567, 16.95], [3.428, 0.798, 22.155], [8.674, 4.299, 22.17], [10.119, 0.799, 23.689], [9.789, 2.551, 21.877], [0.764, 9.545, 23.262], [3.434, 7.931, 20.035], [8.676, 0.798, 22.167], [2.059, 0.795, 23.626], [1.201, 3.932, 15.11], [9.426, 7.459, 17.086], [2.01, 6.054, 21.676], [10.117, 7.796, 23.694], [7.261, 2.553, 21.683], [4.124, 8.574, 13.808], [10.367, 8.288, 13.681], [0.867, 5.581, 14.812], [2.325, 2.993, 17.498], [7.382, 0.112, 16.105], [5.466, 5.26, 16.579], [7.184, 2.008, 14.697], [3.563, 1.316, 16.144], [2.236, 6.628, 15.247], [3.26, 0.778, 20.019], [4.237, 4.954, 14.222], [9.832, 3.197, 17.18], [7.867, 4.147, 15.703], [1.764, 9.458, 13.068], [0.936, 1.089, 16.229], [0.886, 2.905, 16.442], [2.905, 5.917, 18.034]]}, "structure_after_r2SCAN": {"cell_angstrom": [10.5, 10.5, 29.0], "elements": "O O O O Si O O Si Si Si O O Si O O O O Si Si O O O O O Si Si O Si O O O O O Si Si Si O Si Si Si Si O O O O O O Si O O O O O O O O O O Si Si Si O O Si O O Si O O O Si O O O O O Hf O O Hf O O O O Hf O O O O O O O Hf O Hf O Hf O O Hf O O Hf Hf Hf Hf O Hf Hf O O Hf O O Hf O O O O O O Hf Hf O Hf O O O O O Hf Hf Hf O O Hf O Hf O O Hf O O O Sr Sr Al O Sr O O Sr O O Sr O Sr O O Al O", "tags": "10110100000110001001000101100101011111111000110110010101111011101001000121111222212212211111221112221112111221121212212121112112121222221221122211111111111111111", "positions_angstrom": [[2.259, 6.404, 10.459], [8.428, 9.501, 7.453], [1.263, 2.512, 9.618], [0.605, 6.066, 13.009], [6.46, 1.243, 5.976], [8.657, 8.688, 12.223], [7.334, 5.438, 5.693], [0.918, 10.482, 6.49], [5.293, 10.36, 8.221], [8.407, 6.592, 6.152], [3.147, 2.494, 6.059], [8.988, 4.694, 12.619], [7.509, 8.081, 11.346], [2.041, 4.934, 6.03], [6.105, 4.55, 7.943], [6.341, 0.931, 7.569], [5.294, 10.407, 9.803], [0.314, 2.493, 8.303], [7.405, 8.448, 8.148], [1.704, 9.925, 10.261], [0.814, 1.424, 7.213], [8.409, 8.034, 5.321], [5.873, 8.886, 7.76], [4.64, 5.288, 10.09], [0.693, 5.272, 6.897], [4.917, 9.239, 10.825], [5.704, 1.735, 12.278], [3.574, 0.929, 6.104], [9.287, 2.164, 8.696], [5.245, 2.751, 9.782], [3.861, 0.274, 7.58], [3.84, 9.979, 11.776], [2.281, 0.068, 5.592], [0.498, 9.431, 9.283], [3.84, 6.516, 10.787], [10.444, 5.012, 11.98], [6.977, 3.849, 11.295], [0.871, 6.497, 9.672], [9.026, 1.243, 10.014], [5.717, 1.673, 13.919], [2.238, 10.298, 11.751], [7.872, 6.982, 7.644], [10.147, 10.115, 5.542], [5.003, 0.852, 5.306], [6.069, 8.777, 11.863], [0.159, 7.936, 9.752], [0.218, 3.897, 7.562], [6.348, 2.407, 10.95], [1.999, 1.395, 11.931], [9.927, 5.966, 6.126], [1.153, 6.205, 8.125], [7.347, 6.463, 11.461], [7.592, 0.254, 5.316], [4.318, 7.935, 10.096], [3.555, 4.084, 8.07], [7.481, 1.361, 10.413], [4.041, 6.575, 12.369], [6.605, 5.099, 13.657], [0.92, 2.346, 11.204], [6.264, 4.364, 6.311], [7.41, 5.066, 12.277], [9.693, 10.318, 9.632], [10.329, 5.51, 10.442], [4.898, 4.13, 8.984], [9.904, 1.77, 11.291], [6.743, 2.852, 5.862], [3.355, 4.049, 6.444], [0.955, 3.744, 11.986], [0.94, 9.397, 7.694], [4.732, 4.597, 5.756], [8.635, 9.6, 5.843], [7.517, 8.455, 9.754], [4.438, 9.506, 21.689], [7.932, 6.079, 17.569], [2.584, 9.622, 17.686], [4.556, 2.565, 18.286], [9.403, 2.659, 18.873], [7.206, 0.76, 23.448], [1.908, 9.504, 21.483], [0.666, 2.506, 23.071], [7.206, 7.762, 23.46], [7.629, 8.11, 15.962], [7.206, 4.255, 23.455], [4.763, 4.26, 23.497], [4.099, 9.545, 19.172], [4.763, 7.754, 23.5], [4.442, 2.508, 21.684], [8.137, 7.742, 19.824], [8.425, 0.904, 19.874], [8.502, 4.232, 19.854], [3.127, 4.309, 19.832], [5.501, 6.495, 18.665], [5.911, 2.507, 23.077], [9.685, 9.506, 21.692], [4.502, 4.665, 18.144], [4.545, 2.645, 14.48], [6.246, 2.255, 19.453], [4.764, 0.759, 23.5], [7.157, 6.015, 21.5], [5.91, 9.506, 23.081], [9.871, 6.226, 15.501], [0.538, 8.614, 16.238], [6.001, 7.234, 16.839], [0.661, 6.007, 23.073], [2.262, 2.471, 19.24], [0.58, 10.274, 17.483], [7.487, 2.289, 17.958], [3.323, 7.756, 21.968], [5.906, 6.007, 23.081], [0.615, 3.957, 19.351], [5.318, 0.191, 14.586], [8.57, 7.758, 21.982], [0.532, 1.306, 18.87], [7.156, 9.508, 21.496], [7.25, 5.828, 19.442], [4.44, 6.008, 21.681], [10.018, 4.26, 23.502], [4.233, 7.93, 16.209], [1.96, 7.76, 23.447], [0.499, 6.991, 18.275], [9.686, 6.01, 21.688], [1.514, 5.7, 19.428], [7.533, 9.626, 19.339], [9.096, 9.606, 17.827], [3.326, 4.258, 21.965], [5.911, 4.271, 19.575], [5.991, 9.012, 18.065], [1.913, 2.509, 21.483], [5.786, 0.305, 19.657], [1.96, 4.253, 23.44], [2.303, 7.535, 16.817], [3.328, 0.757, 21.966], [8.574, 4.259, 21.98], [10.019, 0.758, 23.5], [9.689, 2.51, 21.688], [0.665, 9.504, 23.072], [3.348, 7.894, 19.841], [8.576, 0.758, 21.977], [1.959, 0.754, 23.436], [1.108, 3.902, 14.952], [9.338, 7.434, 16.938], [1.91, 6.013, 21.487], [10.017, 7.755, 23.504], [7.162, 2.512, 21.494], [4.114, 8.568, 13.747], [10.37, 8.323, 13.618], [0.796, 5.556, 14.689], [2.224, 2.913, 17.308], [7.414, 0.126, 15.931], [5.378, 5.243, 16.412], [7.167, 2.021, 14.563], [3.508, 1.245, 15.993], [2.165, 6.59, 15.133], [3.18, 0.737, 19.838], [4.181, 4.91, 14.094], [9.754, 3.138, 17.01], [7.836, 4.148, 15.54], [1.786, 9.484, 13.045], [0.819, 1.029, 16.045], [0.792, 2.84, 16.25], [2.801, 5.858, 17.857]]}, "run_times": ["melt and quench of 2 cells with the learned potential PET-MAD, 64 runs (161 atoms): 2,512 to 5,317 s each on 4 vCPUs (AMD EPYC, Intel Xeon).", "r²SCAN relaxation, 128 runs (161 atoms): 124 to 1,238 s each on 16 vCPUs (AMD EPYC, Intel Xeon).", "HSE06 single point, 4 runs (161 atoms): 548 to 778 s each on 16 vCPUs (AMD EPYC, Intel Xeon)."]}